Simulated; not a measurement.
{"formula": "Sc4Ti3O12", "space_group": "P1", "property": "surface energy and band edges", "of": {"face": "(2 1 -3)", "terminations": ["Sc2Ti2O7, with Sc2TiO5 at 0.37 Å beneath it as cut", "Sc2TiO5, with Sc2Ti2O7 at 0.37 Å beneath it as cut"]}, "method": {"name": "r²SCAN on a slab, with HSE06 for the band edges that are marked so", "program": "dft", "known_error": "We haven't tested such a face's values against measurement."}, "notes": ["The cut breaks 11.1 Sc–O (2.04 to 2.70 Å) and 8.5 Ti–O (1.87 to 2.06 Å) bonds per nm², for the two new faces together.", "The slab's two sides differ, so its energy and stress are their means, and any pair of numbers is in the order of the terminations.", "The slab is bare and stoichiometric. A learned potential (PET-OMat) chose its cut and starting positions, from which r²SCAN relaxed it, with its middle held. A reconstruction may have been missed.", "The remaining notes are on the crystal's structure and ground state.", "In a wide-gap oxide of Ti, V, Nb, Ta, Mo or W, the gap in r²SCAN is typically 0 to 15% below the measured edge of absorption, by our tests."], "caution": "Some of these results are doubtful; see the notes after them.", "values": {"mean_surface_energy_J_per_m2": 1.28, "ionisation_energy_eV": null, "electron_affinity_eV": null, "mean_tensile_surface_stress_averaged_over_directions_N_per_m": 1.3, "outer_atoms_move_out_from_slab_middle_A": [{"O": {"least": -0.1, "greatest": 0.37}, "Ti": {"least": -0.38, "greatest": -0.14}, "Sc": -0.21}, {"O": {"least": -0.12, "greatest": 0.43}, "Ti": -0.4, "Sc": -0.22}]}, "structure": {"cell": {"a": 5.9, "b": 5.964, "c": 6.047, "alpha": 99.46, "beta": 99.46, "gamma": 99.23}, "sites": [["Sc", "1a", 0, 0, 0], ["Sc", "1a", 0.0885, 0.5581, 0.2518], ["Sc", "1a", 0.5379, 0.2988, 0.193], ["Sc", "1a", 0.6964, 0.826, 0.4801], ["Ti", "1a", 0.237, 0.0824, 0.5354], ["Ti", "1a", 0.3799, 0.6953, 0.8724], ["Ti", "1a", 0.7577, 0.3969, 0.7302], ["O", "1a", 0.0671, 0.5955, 0.8984], ["O", "1a", 0.2057, 0.261, 0.2992], ["O", "1a", 0.3012, 0.7737, 0.5581], ["O", "1a", 0.3524, 0.9964, 0.9846], ["O", "1a", 0.4299, 0.3697, 0.7609], ["O", "1a", 0.4641, 0.6295, 0.1807], ["O", "1a", 0.5731, 0.126, 0.4758], ["O", "1a", 0.7016, 0.7491, 0.8108], ["O", "1a", 0.8083, 0.2817, 0.022], ["O", "1a", 0.8169, 0.5037, 0.4577], ["O", "1a", 0.9669, 0.8691, 0.286], ["O", "1a", 0.987, 0.1101, 0.6848]], "relaxed_in": "r²SCAN", "starting_structure": "a calculated one from the Alexandria database", "slab": {"atoms": 171, "thickness_A": 15.6, "surface_cell": {"a": 8.49, "b": 14.13, "gamma": 101.9}}}, "ground_state": {"method": "r²SCAN", "program": "dft", "energy_above_hull_meV_per_atom": 16, "magnetic_order": "none"}, "notes_on_the_results": {"notes": ["Once relaxed, the slab seems to have an electric field inside, which tilts its levels from one face to the other. So its levels are unreliable, and aren't given as values.", "Relaxing forms new Ti–O bonds of 1.91 Å in place of severed ones.", "It moves O atoms by up to 1.7 Å, so the values are of a face that has rearranged, and may no longer end as it was cut.", "The surface stress isn't converged with thickness: a thinner slab gives 1.6 N/m."]}, "run_times": {"this_property": ["The learned potential PET-OMat, first guess at the structure, which DFT may not use (19 atoms): 13 s on 4 vCPUs (AMD EPYC).", "The learned potential PET-OMat, screening and relaxations of candidate slabs, 5 runs (at most 128 atoms): from 81 s (1 face) to 13 min (21 faces) on 16 vCPUs, summing to 21 min.", "r²SCAN single point, 16 runs: from 9 s (19 atoms, 90 k-points) to 8.6 min (171 atoms, 28 k-points, cell with vacuum) on 16 vCPUs (AMD EPYC), summing to 40 min.", "r²SCAN single point, 3 runs (19 atoms): from 17 s (56 k-points) to 25 s (84 k-points) on 4 vCPUs (AMD EPYC), summing to 64 s.", "r²SCAN relaxation in a fixed cell, 2 runs (4 k-points, cell with vacuum): 76 s (114 atoms, 8 steps) and 2.4 min (171 atoms, 7 steps) on 16 vCPUs (AMD EPYC).", "r²SCAN single point with band energies (171 atoms, 6 k-points, bands at 17 k-points, cell with vacuum): 4.5 min on 16 vCPUs (AMD EPYC).", "r²SCAN single point with band energies, 2 runs (19 atoms, bands at 1 k-point): 17 s (36 k-points) and 17 s (48 k-points) on 4 vCPUs (AMD EPYC).", "HSE06 single point with band energies (19 atoms, 36 k-points, bands at 6 k-points): 24 s on 16 vCPUs (AMD EPYC).", "HSE06 single point (114 atoms, 2 k-points, cell with vacuum): 1.9 min on 16 vCPUs (AMD EPYC).", "Together these used 19 vCPU-hours.", "These runs were for 5 cuts of its faces together."]}}